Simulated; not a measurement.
{"step": "SiH2CH3* → SiHCH3* + H*", "face": "ScSi(010)", "about": "Part of a network of reactions for the thermal atomic layer deposition of ScSi on itself. The slab was cut from the crystal at rev-vdW-DF2's lattice (a = 3.975, b = 9.870, c = 3.658 Å), and is 7.6 Å thick, with its lowest 50% of atoms held and Sc and Si outermost. In rev-vdW-DF2 it had the lowest surface energy of 26 endings of 9 low-index faces that aren't polar, each in its smallest cell, at chemical potentials midway between those of the film's equilibria with its two neighbouring solids. In rev-vdW-DF2's tests of this slab with Cl, CO and an adatom, a finer k-mesh than the energies' moved an energy of adsorption by up to 0.01 eV (0.6%), a wider cell (where the site was the same) by 0.007 eV (0.3%), and more held layers by 0.02 eV (1.1%), where the percentages are of those energies' mean size. Its low work function can bring the program's warning of density in the vacuum, but 7.5 Å more vacuum moved the energies of HN(CH₃)₂, CH₃ and Br by at most 0.001 eV (0.1% of their binding).", "method": "Plane-wave PAW DFT in our DFT code. rev-vdW-DF2 made the structures and vibrations, from starts that learned potentials proposed, and r²SCAN+rVV10, optB88-vdW and RPBE are single points on those structures. optB88-vdW is close kin to rev-vdW-DF2, so their agreement shows little, and RPBE has no dispersion, so it binds large fragments too weakly. A star marks what is adsorbed. Each fragment is alone in its cell on a clean face, where a film that grows is crowded and rough. Energies are electronic, with no zero-point energy unless they say so. The slab is Sc32Si32, with its lowest 32 atoms held, in a cell of 1.16 nm² by 25 Å, with a dipole correction. Its k-mesh is 2×2 shifted for structures and 3×3 for energies, which are extrapolated from a Gaussian smearing of 0.2 eV. Each energy had a search for lower electronic states. rev-vdW-DF2's also tested for a magnet, and the other methods have spin only where it found one. Wavenumbers are with the slab held still, so by the reduced mass the stretch of a bond to one of its atoms is too low, by up to about half where that atom is much the lighter. Reactants and products are each at their lowest found, and apart, from runs that aren't among those timed here. Atoms count as bonded within 1.22 times the sum of their covalent radii plus 0.1 Å, and hollows of different stacking aren't told apart.", "search": "The learned potential PET-MAD began 18 scans and 40 guesses with the bonds half made, and refined the lowest, which it also tried at 24 other places. Another learned potential climbed from 32 copies of the lowest tops. DFT tried 4 of the lowest paths, and a lower one may exist. Moves between sites and conformers are taken to be faster than the step. One calculator jumped between all these structures, which is the likely cause of any warning on its trajectory's energy.", "known_errors": ["Against 15 barriers of small molecules on Ru, Rh, Ir and NiAl, derived from measurements (three are those of functionals that match molecular beams, one of them RPBE), the mean absolute error was 0.41 eV (46% of the mean size) in rev-vdW-DF2, 0.50 (55%) in r²SCAN+rVV10, 0.35 (39%) in optB88-vdW and 0.16 (18%) in RPBE. On average rev-vdW-DF2 put the 7 from the gas 0.56 eV (77%) too low, the 5 splittings on the surface 0.29 eV (31%) too low and the 3 recombinations 0.28 eV (22%) too high. In rev-vdW-DF2, 29 differences between them of over 0.2 eV (0.87 on average) were 58% off, and 86% had the right sign. So rev-vdW-DF2 missed our pass mark (0.2 eV and 25%, with differences under 50% off and 85% right in sign). RPBE met it. Trends between faces are barely tested. No measured case had a halogen, a precursor or a large ligand, or was on Mo or a silicide.", "A random 162 steps were searched again on PET-MAD alone, about three times as hard and from another seed. In rev-vdW-DF2 its top was over 0.1 eV lower (about 14% of a typical barrier) in 24, and that much higher in 11. Only 10 of the lower ones were converged saddles that lead to the products, and those were at most 0.5 eV lower.", "As a test of the program alone, VASP made r²SCAN+rVV10 single points on the same structures for 1099 steps of smaller fragments without spin. Its barriers differed from our DFT code's by a mean 0.004 eV (0.6% of their mean size), and by at most 0.03."], "outcome": "The top is a saddle that was converged on DFT's forces, with a negative curvature along its mode. DFT relaxations from its two sides gave the structures before and after it. Those could stop at 0.05 eV/Å, so either may be a shelf and no true minimum.", "top_above_the_reactants_eV": {"rev-vdW-DF2": 0.29, "r²SCAN+rVV10": 0.33, "optB88-vdW": 0.37, "RPBE": 0.43, "range": "0.14 eV, 39% of their mean size (0.08 eV without RPBE)"}, "reaction_energy_eV": {"rev-vdW-DF2": -0.1, "r²SCAN+rVV10": -0.11, "optB88-vdW": -0.06, "RPBE": 0.11, "range": "0.22 eV, of values near zero (0.05 eV without RPBE)", "signs": "differ, but only by RPBE's"}, "rates": {"about": "By transition-state theory, at kT/h over the highest in free energy of the top and the two sides, with no tunnelling, diffusion or count of equivalent paths. Where two fragments meet, a constant is per site, and is to be multiplied by both coverages. The adsorbate's atoms vibrate harmonically on a rigid slab, with imaginary modes and those under 50 cm⁻¹ raised to that, which understates the entropy of what is loosely bound.", "°C": [200, 300, 400], "forward": {"rev-vdW-DF2_zero_point_change_to_the_top_eV": -0.1, "rev-vdW-DF2_prefactor_over_the_top_at_300_°C_per_s": "2.1e+12", "log10_rate_constant_per_s": {"rev-vdW-DF2": [10.3, 10.6, 10.9], "r²SCAN+rVV10": [9.8, 10.3, 10.6], "optB88-vdW": [9.4, 10.0, 10.3], "RPBE": [8.8, 9.4, 9.9], "range": [1.5, 1.2, 1.0], "range_without_RPBE": [0.9, 0.6, 0.6]}}, "backward": {"rev-vdW-DF2_zero_point_change_to_the_top_eV": -0.02, "rev-vdW-DF2_prefactor_over_the_top_at_300_°C_per_s": "7.6e+12", "log10_rate_constant_per_s": {"rev-vdW-DF2": [8.9, 9.6, 10.1], "r²SCAN+rVV10": [8.3, 9.2, 9.8], "optB88-vdW": [8.5, 9.3, 9.9], "RPBE": [9.6, 10.2, 10.7], "range": [1.3, 1.0, 0.9], "range_without_RPBE": [0.6, 0.4, 0.3]}}}, "in_rev-vdW-DF2": {"apart": {"SiH2CH3*": "Si to 2 Sc; H to 1 Sc", "SiHCH3*": "Si to 2 Sc and 1 Si; H to 1 Sc", "H*": "H to 2 Sc"}, "along_the_path": {"before": {"eV_against_the_top_on_the_structures_mesh": -0.17, "parting_Si5–H7_Å": 1.61, "bonded": "Si to 3 Sc and 1 Si; H to 1 Sc (×2)"}, "top": {"eV_against_the_top_on_the_structures_mesh": 0.0, "parting_Si5–H7_Å": 2.17, "bonded": "Si to 3 Sc and 1 Si; H to 1 Sc; H to 2 Sc"}, "after": {"eV_against_the_top_on_the_structures_mesh": -0.16, "parting_Si5–H7_Å": 3.0, "bonded": "Si to 2 Sc and 1 Si; H to 1 Sc; H to 2 Sc"}}, "at_the_top": {"bonds_to_the_slab_Å": {"Si5–Si(s)": [2.51], "Si5–Sc(s)": [2.74, 2.94, 3.26], "H6–Sc(s)": [2.06], "H7–Sc(s)": [2.1, 2.15]}, "own_bonds_Å": {"C1–H2": 1.1, "C1–H3": 1.1, "C1–H4": 1.1, "C1–Si5": 1.92, "Si5–H6": 1.6}, "bader_charge_e": -1.11, "bader_charges_e": {"C1": -0.66, "H2": -0.0, "H3": -0.01, "H4": -0.0, "Si5": 0.86, "H6": -0.72, "H7": -0.59}, "work_function_eV": {"clean": 2.93, "with_it": 3.3}, "d_band_centre_of_the_bonded_atoms_when_clean_eV": 1.38, "largest_move_of_a_slab_atom_Å": 0.31, "wavenumbers_cm-1": "211i 77 101 158 160 208 331 408 629 717 726 821 965 1136 1205 1391 1399 1563 2918 2998 3017", "structure_Å": "C1 0.00 0.00 3.55; H2 0.60 -0.65 4.22; H3 0.27 1.05 3.75; H4 -1.07 -0.14 3.78; Si5 0.43 -0.46 1.74; H6 -0.38 -1.84 1.79; H7 -1.25 0.87 1.38; Si(s) -0.02 -0.33 -0.72; Sc(s) 0.18 -2.88 0.10; Sc(s) -0.33 2.25 0.10; Sc(s) 2.60 -0.30 0.08; Sc(s) -2.59 -0.22 0.10"}}, "run_times": ["a search for a fragment's poses with the learned potential PET-MAD (71 atoms): 213 s on 16 vCPUs (Intel Xeon).", "a search for a step's saddles with the learned potential PET-MAD (71 atoms): 961 s on 16 vCPUs (AMD EPYC).", "rev-vdW-DF2 search for a saddle and its ends in our DFT code, with the learned potential PET-MAD choosing the steps, 2 runs (71 atoms): 527 to 597 s each on 16 vCPUs (AMD EPYC, Intel Xeon).", "rev-vdW-DF2 relaxation of a slab in our DFT code (64 atoms): 66 s on 16 vCPUs (Intel Xeon).", "rev-vdW-DF2 single point on a slab in our DFT code, with a search for lower electronic states, 3 runs (64 to 71 atoms): 26 to 737 s each on 16 vCPUs (AMD EPYC, Intel Xeon).", "r²SCAN+rVV10 single point on a slab in our DFT code, with a search for lower electronic states, 2 runs (64 to 71 atoms): 93 to 99 s each on 16 vCPUs (AMD EPYC).", "optB88-vdW single point on a slab in our DFT code, with a search for lower electronic states, 2 runs (64 to 71 atoms): 34 to 45 s each on 16 vCPUs (AMD EPYC).", "RPBE single point on a slab in our DFT code, with a search for lower electronic states, 2 runs (64 to 71 atoms): 40 to 48 s each on 16 vCPUs (Intel Xeon).", "searches for saddles and their ends with a learned potential, and not DFT (71 atoms): 20 s on one shared H100.", "rev-vdW-DF2 force constants of an adsorbate by finite differences in our DFT code, 2 runs (71 atoms): 273 to 515 s each on 16 vCPUs (AMD EPYC, Intel Xeon)."]}